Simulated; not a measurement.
{"formula": "ScZr2Ni9", "space_group": "R-3m", "property": "Bader charges", "method": {"name": "r²SCAN, with Bader's analysis of the density", "program": "our DFT code", "known_error": "In our tests on over 100 crystals, our DFT code's and VASP's mean charges of an element differed by 0.01 e in the median, and by about 0.3 e at most, in perchlorates, where our DFT code's match a calculation with all the electrons."}, "notes": ["Sites are numbered by element in the order of the structure's list, and are given only where an element's atoms differ by 0.05 e or more.", "A Bader charge is not an oxidation state: in a salt it's usually smaller, and in an alloy it also counts how the atoms share the space.", "Our own script averages the atoms' charges, and gives any maximum of the density on a bond between two like atoms of a non-metal or metalloid to those atoms.", "Electrons between the atoms, as in an electride, count as an atom's unless the density has a maximum there."], "caution": "The crystal's structure or ground state is in some doubt; see the notes after the results.", "structure": {"cell": {"a": 4.791, "c": 23.595}, "sites": [["Sc", "3a", 0, 0, 0], ["Zr", "6c", 0, 0, 0.1373], ["Ni", "3b", 0, 0, 0.5], ["Ni", "6c", 0, 0, 0.3337], ["Ni", "18h", 0.1648, 0.8352, 0.2495]], "relaxed_in": "r²SCAN", "starting_structure": "a calculated one from the Alexandria database"}, "values": {"mean_charges_e": {"Sc": 1.63, "Zr": 1.52, "Ni": -0.52}, "charges_of_unlike_sites_e": {"Ni1": -0.62, "Ni2": -0.36, "Ni3": -0.55}, "mean_basin_volumes_Å3": {"Sc": 10.8, "Zr": 13.6, "Ni": 13.2}}, "ground_state": {"method": "r²SCAN", "program": "our DFT code", "energy_above_hull_meV_per_atom": 52, "magnetic_order": "ferromagnetic", "kind_of_order_is_decided_in_this_method": false}, "notes_on_the_results": {"notes": ["The remaining notes are on the crystal's structure and ground state.", "Another structure of this formula, one from Alexandria in space group P4/mmm, lies 25 meV per atom below the crystal.", "The magnetic order is undecided, since the lowest states are too close to rank with confidence. DFT often gives a metal weak moments that the real one lacks, so this one's may not be real."]}, "run_times": {"this_property": ["Our DFT code, r²SCAN single point with Bader charges (12 atoms, 784 k-points, spin-polarised): 77 s on 16 vCPUs (Intel Xeon)."]}}